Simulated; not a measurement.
{"formula": "SrFeN3", "space_group": "Cmcm", "property": "orbital make-up of the electronic states", "method": {"name": "r²SCAN, with Löwdin's projections of the states", "program": "our DFT code", "known_error": "In our tests on 61 crystals, our DFT code and VASP agreed within 0.05 eV on a centre and 1 point on a share nine times in ten, but another choice of orbitals often changes a share by 10 to 60% of itself, and typically moves a centre by 0.1 eV, or by 0.3 for an early metal's d and 0.7 for a metal's p."}, "notes": ["Our DFT code projects the states on free atoms' orbitals, made orthogonal by Löwdin's method, and our own script averages over energy, so counts and shares are approximate.", "A shell's centre is the mean energy of the middle 80% of its filled states, over all its element's atoms, and its marks are the means around their 10% and 90% points. Its count includes its share of the bonds, so a formally empty shell has one too.", "What a shell has below the lowest energy that is counted, as in the 2s bands of N, O and F, is left out, so its count can be short.", "Energies are from the valence-band top, and states are counted down to −12 eV. A shell may have gaps between its marks, so its centre is a mean and needn't be a level. Weight in a distant band can pull a mark far out, and the centre too.", "The shares of the highest filled and the lowest empty state are means over any states that are degenerate with them. Those within 0.3 eV can differ, since a flatter band nearby can outweigh that state.", "The rest of the states lies in shells that aren't named, such as most elements' outer s, or in no orbital, as between the atoms. Most metals' empty p shells aren't projected on, so their neighbours' counts and shares take in part of that weight.", "The empty d shell of Sr is projected on for the shares, and not for the counts.", "The d shell of Sr is wide enough to take in part of the neighbours' states, so its weight in the filled states can be too high.", "The remaining notes are on the crystal's structure and ground state.", "r²SCAN can choose the wrong magnetic order, or give one to a crystal that really has none."], "caution": "The crystal's structure or ground state is in some doubt; see the notes after the results.", "values": {"filled_shells": {"Fe 3d": {"electrons_per_atom": 6.2, "centre_eV": -3.56, "lower_mark_eV": -6.6, "upper_mark_eV": -1.2}, "N 2p": {"electrons_per_atom": 3.8, "centre_eV": -5.21, "lower_mark_eV": -8.3, "upper_mark_eV": -1.2}}, "shares_within_0.3_eV_of_the_valence_band_top_percent": {"N 2p": 74, "Fe 3d": 19, "Sr 4d": 4, "the rest": 4}, "shares_within_0.3_eV_of_the_conduction_band_bottom_percent": {"Fe 3d": 70, "N 2p": 14, "Sr 4d": 7, "the rest": 8}, "shares_of_the_highest_filled_state_percent": {"N 2p": 69, "Fe 3d": 23, "Sr 4d": 4, "the rest": 3}, "shares_of_the_lowest_empty_state_percent": {"Fe 3d": 78, "N 2p": 7, "Sr 4d": 6, "the rest": 9}}, "structure": {"cell": {"a": 4.071, "b": 11.979, "c": 5.662}, "sites": [["Sr", "4c", 0, 0.3828, 0.25], ["Fe", "4c", 0, 0.0933, 0.25], ["N", "4a", 0, 0, 0], ["N", "8g", 0.1509, 0.6917, 0.25]], "relaxed_in": "r²SCAN", "starting_structure": "a calculated one from the Alexandria database"}, "ground_state": {"method": "r²SCAN", "program": "our DFT code", "energy_above_hull_meV_per_atom": 0, "magnetic_order": "antiferromagnetic"}, "notes_on_the_results": {"notes": ["The remaining notes are on the crystal's structure and ground state.", "Calculated moments can open a gap as narrow as this crystal's in one that is really a metal, as r²SCAN's do in TaSe₂, though a real gap may also be wider."]}, "run_times": {"this_property": ["Our DFT code, r²SCAN single point with density of states, 2 runs (10 atoms, 320 k-points, 2,250-point k-mesh for the density of states, spin-polarised): 82 s to 2.3 min each on 16 vCPUs (AMD EPYC).", "Of these, the runs added for the analysis of the shells (methods run: r²SCAN) used 22 vCPU-minutes.", "Of these, the runs added for the analysis of the band edges (methods run: r²SCAN) used 37 vCPU-minutes.", "A calculation may also rest on runs that weren't added for it."]}}